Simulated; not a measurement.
{"formula": "C12H10Dy2O16", "space_group": "P-1", "property": "doping limits", "method": {"name": "r²SCAN+rVV10 supercells of the charged native defects, at one k-point, corrected for their size, and set against HSE06's band edges", "program": "VASP 6.6.1, with our DFT code for the band edges and the permittivity, and pydefect 0.10.1 for the correction", "known_error": "Where two crystals' limits differed by 0.75 eV or more, the one with the lower value had reached the higher measured carrier density in 26 of 26 p-type pairs, mostly against three oxides, and 36 of 47 n-type ones, and in wide gaps the limits can be too hopeful by 0.7 eV or more."}, "notes": ["A limit is the Fermi level at which the first of these native defects costs nothing, and says nothing of whether a dopant dissolves or is shallow.", "The remaining notes are on the crystal's structure and ground state.", "Dy is calculated as trivalent, with its 4f electrons held in the core, so their moment and levels are left out. Its PAW file is pslibrary's, regenerated with an added f projector that was set by agreement with VASP.", "The gap in r²SCAN+rVV10 is usually too narrow, but the 4f levels that are left out, above all Pr's and Tb's, can really lie inside a wide gap, and make the real one narrower still."], "values": {"host_band_gap_eV": 4.71, "p_type_limit_above_valence_band_eV": null, "n_type_limit_below_conduction_band_eV": null, "growth_for_these_limits": "the only one that competing phases leave", "are_only_lower_bounds": true}, "structure": {"cell": {"a": 6.016, "b": 8.541, "c": 8.862, "alpha": 110.51, "beta": 111.39, "gamma": 90.85}, "sites": [["Dy", "2i", 0.1937, 0.1473, 0.314], ["H", "2i", 0.0155, 0.1622, 0.6003], ["H", "2i", 0.1723, 0.7747, 0.5361], ["H", "2i", 0.2856, 0.8645, 0.9704], ["H", "2i", 0.2493, 0.5187, 0.171], ["H", "2i", 0.3121, 0.7765, 0.7881], ["C", "2i", 0.1808, 0.2061, 0.9361], ["C", "2i", 0.3519, 0.3555, 0.97], ["C", "2i", 0.3624, 0.5109, 0.0979], ["C", "2i", 0.3874, 0.5356, 0.51], ["C", "2i", 0.4919, 0.3439, 0.8714], ["C", "2i", 0.493, 0.8212, 0.2594], ["O", "2i", 0.0226, 0.8227, 0.5106], ["O", "2i", 0.041, 0.1212, 0.7787], ["O", "2i", 0.1802, 0.173, 0.0627], ["O", "2i", 0.1996, 0.8183, 0.8425], ["O", "2i", 0.1909, 0.4385, 0.4275], ["O", "2i", 0.4159, 0.9357, 0.2031], ["O", "2i", 0.4566, 0.1685, 0.5872], ["O", "2i", 0.4245, 0.6904, 0.609]], "relaxed_in": "r²SCAN+rVV10", "starting_structure": "a measured one from the Crystallography Open Database"}, "ground_state": {"method": "r²SCAN+rVV10", "program": "our DFT code", "energy_above_hull_meV_per_atom": 85, "magnetic_order_without_4f_moments": "none"}, "notes_on_the_results": {"notes": ["The limits are from vacancies of Dy, H, C and O; the vacancies of whole H₂O, C₁₀H₂O₈ and C₂O₄ groups; interstitial Dy, H, C and O; the antisites Dy on H, Dy on C, Dy on O, H on Dy, H on C, H on O, C on Dy, C on H, C on O, O on Dy, O on H and O on C. Of the sites of H, C and O, only three each were calculated. Net charges are in brackets, with any spin. The elements' usual charges are no guide here, so each is taken with its electrons paired at growing charges of both signs, up to one that is too great for it, and beyond 4 only as far as its ions' full charges lead. One that involves only Dy keeps its usual charge, though. Unpaired electrons are tried where one of those states has a level for them. A listed state needn't be the defect's stable one anywhere in the gap, and at a high charge may include carriers that the host traps beside it. A defect that rebuilds its bonds in a way that wasn't calculated may cost less, which would make a limit too hopeful. No group was calculated as an interstitial. The supercell has 120 atoms, and its images lie 9.9 Å apart. There, at one mean-value k-point, away from Γ, VASP relaxed 389 defect structures with PBEsol, and then, with r²SCAN+rVV10, each defect's best at each charge that it held. A relaxation stops, often at its first step in the second functional, once it is predicted to gain under 4 meV more in the first or 8 meV in the second, and that gain is counted. One that runs out of steps may have up to 50 meV left. The size correction (after Kumagai and Oba) uses a static permittivity of 4.2 to 6.7 by axis.", "Aligned by the mean electrostatic potential, HSE06's valence-band top lies 0.67 eV below r²SCAN+rVV10's, and its conduction-band bottom 0.42 eV above r²SCAN+rVV10's, whose gap is 3.62 eV with the supercell's settings. The 4f electrons of Dy are held in the core, so any band edge, level or trapping that they would bring is left out. HSE06 can make a gap this wide too narrow, and both limits too hopeful. In our tests the limits were up to 0.7 eV too hopeful in main-group oxides and nitrides, and the gaps fell shortest in salts, while those of titanates and a tantalate were about right. The chemical potentials are bounded by the crystal's competing phases, calculated in our DFT code with r²SCAN+rVV10 at 0 K, and by H₂ and O₂ at 1000 K and 1 bar, with free energies from CODATA and the NIST-JANAF tables. Any lower form of its own formula is ignored. These energies put the crystal 85 meV per atom above its competing phases of other formulas, so it is taken as level with them, which narrows the chemical potentials' range or fixes them. No growth is in equilibrium with so unstable a crystal. Its own atoms' chemical potentials are on average 0.09 eV higher than those that are used, and one element's may be many times that, which could shift a limit either way.", "p-type limit: not settled, since a calculation gave no energy for the C₁₀H₂O₈ vacancy (2+) and H on Dy (2+) and the whole cell rearranged around the C₁₀H₂O₈ vacancy (4+), which might pin first. The structures that did settle put it at 2.04 eV or more, counted from the valence-band top into the gap. With the Fermi level at that value, interstitial H (+) costs nothing. This is with chemical potentials, counted from the elements at 0 K, of −8.05 eV for Dy, −0.56 eV for H, 0.00 eV for C and −2.08 eV for O, in equilibrium with elemental C, solid CO₂ from the Materials Project, solid H₂O from the Materials Project and solid Dy₂(CO₃)₃ (structure by analogy). By these energies the crystal can't form from H₂ and O₂ at 1000 K and 1 bar (−0.71 eV for H and −1.10 eV for O).", "In that growth, with the Fermi level at the valence-band top, the formation energies, in the order in which the donors would pin it, are −2.04 eV for interstitial H (+), −2.53 eV for the O vacancy (2+), −0.72 eV for H on O (+), −1.99 eV for interstitial Dy (3+), −1.10 eV for Dy on H (2+), −1.57 eV for Dy on O (3+), −0.94 eV for O on C (2+), −1.25 eV for C on H (3+), −0.06 eV for C on O (2+), 0.32 eV for C on H (2+, spin 1/2), 0.67 eV for Dy on O (2+, spin 1/2), 0.40 eV for the O vacancy (+, spin 1/2), 1.52 eV for Dy on C (3+), 1.04 eV for interstitial C (2+), 0.57 eV for O on C (+, spin 1/2), 2.60 eV for H on Dy (4+, spin 1), 2.29 eV for H on C (3+), 0.88 eV for H on C (+), 1.76 eV for Dy on C (2+, spin 1/2), 1.98 eV for H on C (2+, spin 1/2), 1.02 eV for O on H (+), 1.42 eV for the H vacancy (+), 1.61 eV for Dy on H (+, spin 1/2), 2.40 eV for C on O (+, spin 1/2), 2.56 eV for interstitial C (+, spin 1/2), 3.30 eV for interstitial O (+, spin 1/2), 3.62 eV for Dy on C (+) and 4.37 eV for Dy on O (+, spin 1). Where a defect costs more at a greater charge, by these energies it never takes that charge with the Fermi level in the gap. For the C vacancy (2+), the C₂O₄ vacancy (2+), a lower form of interstitial C (2+), a lower form of Dy on C (+), a lower form of Dy on C (3+), a lower form of Dy on O (+, spin 1), Dy on O (5+), a lower form of H on C (+), C on Dy (+), C on Dy (3+), C on H (+), a lower form of C on H (3+), a lower form of C on O (2+), C on O (4+), C on O (6+), O on Dy (+) and a lower form of O on C (2+) there is only a rough estimate from PBEsol, by which each would pin the Fermi level later. Interstitial H (+) has 2 O at 1.15 to 1.33 Å.", "n-type limit: not settled, since a calculation gave no energy for the C₁₀H₂O₈ vacancy (2−), the C₂O₄ vacancy (2−) and O on Dy (−), which might pin first. The structures that did settle put it at 1.42 eV or more, counted from the conduction-band bottom into the gap. With the Fermi level at that value, H on C (−) costs nothing. This is in the same growth.", "In that growth, with the Fermi level at the conduction-band bottom, the formation energies, in the order in which the acceptors would pin it, are −1.42 eV for H on C (−), −0.87 eV for O on H (−), −0.70 eV for the C vacancy (2−), −0.08 eV for the H vacancy (−), 0.18 eV for interstitial H (−), 0.96 eV for the C vacancy (−, spin 1/2), 1.25 eV for H on O (−), 2.93 eV for C on H (2−, spin 1/2), 7.49 eV for the C vacancy (5−, spin 3/2), 4.63 eV for C on H (3−), 3.09 eV for C on O (2−), 3.37 eV for the O vacancy (2−), 6.82 eV for Dy on H (4−), 5.15 eV for Dy on H (3−, spin 1/2), 7.57 eV for the C vacancy (4−, spin 1), 2.20 eV for the O vacancy (−, spin 1/2), 2.37 eV for interstitial O (−, spin 1/2), 2.40 eV for C on H (−), 6.63 eV for Dy on H (2−), 3.86 eV for C on O (−, spin 1/2), 4.87 eV for C on Dy (−), 5.79 eV for Dy on H (−, spin 1/2), 7.25 eV for Dy on O (−, spin 1) and 7.55 eV for Dy on C (−). Where a defect costs more at a greater charge, by these energies it never takes that charge with the Fermi level in the gap. For the Dy vacancy (3−), interstitial H (3−), interstitial C (2−), a lower form of Dy on C (−), H on Dy (2−), C on Dy (3−), O on Dy (3−) and O on C (2−) there is only a rough estimate from PBEsol, by which each would pin the Fermi level later. H on C (−) has 1 O at 0.99 Å, where C had 2 O at 1.24 to 1.27 Å (of which 1 O is now 1.63 Å away), and lies 0.9 Å off the site, and one O atom has moved 0.8 Å off its site.", "The H vacancy (3+), the H vacancy (2+), the C vacancy (4+), the C vacancy (3+), the O vacancy (4+), the O vacancy (3+), the H₂O vacancy (2+), the H₂O vacancy (+), the C₂O₄ vacancy (4+), the C₂O₄ vacancy (3+), interstitial H (3+), interstitial H (2+), interstitial C (4+), interstitial C (3+), interstitial O (2+), interstitial O (4+), interstitial O (3+), Dy on H (4+), Dy on H (3+), H on O (3+), H on O (2+), O on Dy (3+), O on H (3+), O on H (2+), O on C (4+) and O on C (3+) are left out, since each doesn't hold that charge here, and takes electrons from the valence band or from distant atoms. The H vacancy (3−), the H vacancy (2−), the O vacancy (4−), the O vacancy (3−), the H₂O vacancy (2−), the H₂O vacancy (−), the C₁₀H₂O₈ vacancy (4−), the C₂O₄ vacancy (4−), interstitial C (4−), interstitial C (3−), interstitial O (2−), Dy on C (3−), Dy on C (2−), Dy on O (3−), Dy on O (2−), H on Dy (4−), H on Dy (3−), H on C (3−), H on C (2−), H on O (3−), H on O (2−), C on H (4−), C on O (4−), C on O (3−), O on Dy (5−), O on Dy (4−), O on H (3−), O on H (2−), O on C (4−) and O on C (3−) are left out, since each doesn't hold that charge here, and gives electrons to the conduction band or to distant atoms. Interstitial Dy (2+), H on Dy (3+), O on Dy (2+) and the C vacancy (3−) are left out, since each gave no energy, so a limit may in truth lie deeper in the gap. Whether a defect holds a charge was tested only in PBEsol or r²SCAN, so a state that is left out might be held with the Fermi level between r²SCAN's band edge and HSE06's. One of the runs for each of the H vacancy (3+), the C vacancy (2+), the O vacancy (4+), interstitial H (3+), interstitial C (2+), interstitial O (2+), Dy on H (4+), H on Dy (4+, spin 1), H on C (+), C on Dy (3+), C on H (3+), C on O (4+), C on O (6+), O on Dy (+), O on Dy (3+), O on H (3+), O on C (2+), O on C (4+), the C vacancy (2−), interstitial C (2−), interstitial O (2−), Dy on H (2−), Dy on H (4−), Dy on C (3−), Dy on O (−, spin 1), Dy on O (3−), H on C (3−), H on O (−), C on Dy (3−), C on H (−), C on H (3−), C on O (2−), C on O (4−), O on Dy (3−), O on Dy (5−), O on H (−), O on C (2−) and O on C (4−) gave no usable energy, so a cheaper form may have been missed. A hole or an electron in a wide orbital that is made of a band's own states is taken to move with that band's edge from r²SCAN to HSE06. The formation energies above include that change, which is 0.67 eV for H on Dy (4+, spin 1), 0.42 eV for the C vacancy (4−, spin 1), 0.85 eV for the O vacancy (2−), 0.42 eV for interstitial O (−, spin 1/2), 0.85 eV for Dy on H (2−), 1.69 eV for Dy on H (4−), 0.85 eV for Dy on H (3−, spin 1/2) and 0.85 eV for C on H (3−)."]}, "run_times": {"this_property": ["Our DFT code, r²SCAN single point, 2 runs (40 atoms): 8 s (36 k-points) and 19 s (120 k-points) on 16 vCPUs (AMD EPYC).", "Our DFT code, r²SCAN single point with band energies, 3 runs (40 atoms): from 11 s (36 k-points, bands at 37 k-points) to 18 s (36 k-points, bands at 113 k-points) on 16 vCPUs, summing to 43 s.", "Our DFT code, HSE06 single point with band energies (40 atoms, 18 k-points, bands at 3 k-points): 2.6 min on 16 vCPUs (AMD EPYC).", "Our DFT code, r²SCAN DFPT Γ-point phonons, permittivity and Born charges with their ground state (40 atoms, 36 k-points): 35 min on 16 vCPUs (AMD EPYC).", "pydefect, finite-size charge corrections, 387 runs: 2 to 5 s each on 4 vCPUs, summing to 17 min.", "Our DFT code, r²SCAN DFPT permittivity and Born charges with their ground state (40 atoms, 36 k-points): 5.6 min on 16 vCPUs (Intel Xeon).", "Our DFT code, RPA@r²SCAN dielectric matrix at one q-point with its ground state (40 atoms, 2 k-points, 1,634 empty bands, 150 eV screening cutoff): 35 s on 16 vCPUs (AMD EPYC).", "Our DFT code, DD-RSH-CAM single point (40 atoms, 18 k-points): 2.9 min on 16 vCPUs (Intel Xeon).", "Our DFT code, DD-RSH-CAM's screened stand-in single point with band energies (40 atoms, 18 k-points, bands at 3 k-points): 3.9 min on 16 vCPUs (Intel Xeon).", "Its runs, timed or not, include those on the perfect crystal, and any on an element, but not those behind its hull of competing phases."]}}